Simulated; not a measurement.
{"formula": "Mg3Zn2Ga", "space_group": "P4/mmm", "property": "orbital make-up of the electronic states", "method": {"name": "r²SCAN, with Löwdin's projections of the states", "program": "our DFT code", "known_error": "In our tests on 61 crystals, our DFT code and VASP agreed within 0.05 eV on a centre and 1 point on a share nine times in ten, but another choice of orbitals often changes a share by 10 to 60% of itself, and typically moves a centre by 0.1 eV, or by 0.3 for an early metal's d and 0.7 for a metal's p."}, "notes": ["Our DFT code projects the states on free atoms' orbitals, made orthogonal by Löwdin's method, and our own script averages over energy, so counts and shares are approximate.", "A shell's centre is the mean energy of the middle 80% of its filled states, over all its element's atoms, and its marks are the means around their 10% and 90% points. Its count includes its share of the bonds, so a formally empty shell has one too.", "In our tests against measurement (in arXiv:1505.05245 and arXiv:2007.11150), r²SCAN put the d states of Zn and Cd 1.6 to 3.2 eV too high.", "Energies are from the Fermi level, and states are counted down to −17 eV. A shell may have gaps between its marks, so its centre is a mean and needn't be a level. Weight in a distant band can pull a mark far out, and the centre too.", "Densities of states are of both spins, and are converged to about 5%, except beside narrow peaks and in dips. Those at the Fermi level are averaged over about 0.1 eV, so beside a steep edge they take in its tail."], "caution": "Some of these results are doubtful; see the notes after them.", "structure": {"cell": {"a": 3.196, "c": 10.456}, "sites": [["Mg", "1a", 0, 0, 0], ["Mg", "2g", 0, 0, 0.326], ["Zn", "2h", 0.5, 0.5, 0.1615], ["Ga", "1d", 0.5, 0.5, 0.5]], "relaxed_in": "r²SCAN", "starting_structure": "a calculated one from the Alexandria database"}, "values": {"filled_shells": {"Zn 3d": {"electrons_per_atom": 10.0, "centre_eV": -7.71, "lower_mark_eV": -7.9, "upper_mark_eV": -7.5}, "Ga 4s": {"electrons_per_atom": 1.6, "centre_eV": -6.05, "lower_mark_eV": -9.0, "upper_mark_eV": -1.6}, "Ga 4p": {"electrons_per_atom": 3.0, "centre_eV": -3.08, "lower_mark_eV": -7.0, "upper_mark_eV": -0.7}}, "states_at_the_fermi_level_per_eV_per_atom": 0.3, "mean_states_per_eV_per_atom_in_ranges_from_the_fermi_level": {"−1.5 to 0 eV": 0.31, "−0.3 to 0 eV": 0.29, "0 to 0.3 eV": 0.3, "0 to 1.5 eV": 0.31}, "shares_at_the_fermi_level_percent": {"Ga 4p": 24, "Ga 4s": 6, "the rest": 70}, "states_at_the_fermi_level_per_eV_per_atom_of_its_element": {"Zn 3d": 0.004, "Ga 4s": 0.11, "Ga 4p": 0.42}}, "ground_state": {"method": "r²SCAN", "program": "our DFT code", "energy_above_hull_meV_per_atom": 77, "magnetic_order": "none"}, "notes_on_the_results": {"notes": ["Within 1.5 eV of the Fermi level the density of states, per eV and atom and averaged over about 0.1 eV, is highest (0.35) at +0.50 eV. Within 1.5 eV of the Fermi level it is lowest (0.28) at +0.95 eV.", "The rest of the states lies in shells that aren't named, such as most elements' outer s, or in no orbital, as between the atoms. At the Fermi level it is so large that the named shells are a poor description. Most metals' empty p shells aren't projected on, so their neighbours' counts and shares take in part of that weight."]}, "run_times": {"this_property": ["Our DFT code, r²SCAN single point with density of states (6 atoms, 484 k-points, 3,087-point k-mesh for the density of states): 36 s on 4 vCPUs (Intel Xeon)."]}}